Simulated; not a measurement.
{"formula": "Sr2La2MgTi3O12", "space_group": "P1", "property": "electric field gradients and quadrupole couplings", "method": {"name": "r²SCAN", "program": "dft", "known_error": "In our tests on 74 crystals, 83 quadrupole couplings of various elements lay typically 10% from the measured ones, and within 25% four times in five, though small ones can be far off."}, "notes": ["The gradients are for atoms at rest. Vzz is the tensor's principal value of largest size. A coupling is the size of eQVzz/h, for the isotope's tabulated quadrupole moment Q (Stone, IAEA, INDC(NDS)-0833, 2021). A site's number counts its element's sites in the structure's order.", "The remaining notes are on the crystal's structure and ground state.", "The gap in r²SCAN is typically 20 to 30% too narrow, by our tests."], "caution": "Some of these results are doubtful; see the notes after them.", "values": {"sites": {"Sr1": {"Vzz_1e21_V_per_m2": -4.44, "asymmetry": 0.16, "isotope": "87Sr", "quadrupole_coupling_size_MHz": 32.7, "highest_NQR_line_MHz": 5.44}, "Sr2": {"Vzz_1e21_V_per_m2": -3.1, "asymmetry": 0.14, "isotope": "87Sr", "quadrupole_coupling_size_MHz": 22.9, "highest_NQR_line_MHz": 3.8}, "La1": {"Vzz_1e21_V_per_m2": -8.91, "asymmetry": 0.3, "Vzz_axis": "at 27° to its shortest bond (to O)", "isotope": "139La", "quadrupole_coupling_size_MHz": 44.4, "highest_NQR_line_MHz": 9.42}, "La2": {"Vzz_1e21_V_per_m2": -10.2, "asymmetry": 0.09, "Vzz_axis": "at 31° to its shortest bond (to O)", "isotope": "139La", "quadrupole_coupling_size_MHz": 50.6, "highest_NQR_line_MHz": 10.8}, "Mg": {"Vzz_1e21_V_per_m2": 0.4, "asymmetry": 0.6, "isotope": "25Mg", "quadrupole_coupling_size_MHz": 1.9, "highest_NQR_line_MHz": 0.538}, "Ti1": {"Vzz_1e21_V_per_m2": -7.1, "asymmetry": 0.12, "isotope": "49Ti", "quadrupole_coupling_size_MHz": 42.4, "highest_NQR_line_MHz": 9.08}, "Ti2": {"Vzz_1e21_V_per_m2": -0.97, "asymmetry": 0.68, "isotope": "49Ti", "quadrupole_coupling_size_MHz": 5.8, "highest_NQR_line_MHz": 1.18}, "Ti3": {"Vzz_1e21_V_per_m2": 6.31, "asymmetry": 0.08, "isotope": "49Ti", "quadrupole_coupling_size_MHz": 37.7, "highest_NQR_line_MHz": 8.07}, "O1": {"Vzz_1e21_V_per_m2": 1.02, "asymmetry": 0.67, "isotope": "17O", "quadrupole_coupling_size_MHz": 0.628, "highest_NQR_line_MHz": 0.176}, "O2": {"Vzz_1e21_V_per_m2": -1.76, "asymmetry": 0.98, "isotope": "17O", "quadrupole_coupling_size_MHz": 1.09, "highest_NQR_line_MHz": 0.289}, "O3": {"Vzz_1e21_V_per_m2": 0.78, "asymmetry": 0.69, "isotope": "17O", "quadrupole_coupling_size_MHz": 0.485, "highest_NQR_line_MHz": 0.135}, "O4": {"Vzz_1e21_V_per_m2": 1.8, "asymmetry": 0.84, "isotope": "17O", "quadrupole_coupling_size_MHz": 1.11, "highest_NQR_line_MHz": 0.302}, "O5": {"Vzz_1e21_V_per_m2": -0.68, "asymmetry": 0.46, "isotope": "17O", "quadrupole_coupling_size_MHz": 0.418, "highest_NQR_line_MHz": 0.121}, "O6": {"Vzz_1e21_V_per_m2": 1.66, "asymmetry": 0.2, "isotope": "17O", "quadrupole_coupling_size_MHz": 1.03, "highest_NQR_line_MHz": 0.305}, "O7": {"Vzz_1e21_V_per_m2": -1.92, "asymmetry": 0.74, "isotope": "17O", "quadrupole_coupling_size_MHz": 1.19, "highest_NQR_line_MHz": 0.328}, "O8": {"Vzz_1e21_V_per_m2": 1.88, "asymmetry": 0.34, "isotope": "17O", "quadrupole_coupling_size_MHz": 1.16, "highest_NQR_line_MHz": 0.342}, "O9": {"Vzz_1e21_V_per_m2": -2.3, "asymmetry": 0.31, "isotope": "17O", "quadrupole_coupling_size_MHz": 1.43, "highest_NQR_line_MHz": 0.42}, "O10": {"Vzz_1e21_V_per_m2": 2.19, "asymmetry": 0.43, "isotope": "17O", "quadrupole_coupling_size_MHz": 1.36, "highest_NQR_line_MHz": 0.394}, "O11": {"Vzz_1e21_V_per_m2": -2.62, "asymmetry": 0.37, "isotope": "17O", "quadrupole_coupling_size_MHz": 1.62, "highest_NQR_line_MHz": 0.475}, "O12": {"Vzz_1e21_V_per_m2": 1.82, "asymmetry": 0.52, "isotope": "17O", "quadrupole_coupling_size_MHz": 1.13, "highest_NQR_line_MHz": 0.323}}}, "structure": {"cell": {"a": 5.549, "b": 5.56, "c": 7.825, "alpha": 89.96, "beta": 89.98, "gamma": 90}, "sites": [["Sr", "1a", 0, 0, 0], ["Sr", "1a", 0.4732, 0.4988, 0.4889], ["La", "1a", 0.5013, 0.4953, 0.007], ["La", "1a", 0.9615, 0.988, 0.4812], ["Mg", "1a", 0.4858, 0.9971, 0.2435], ["Ti", "1a", 0.4775, 0.9972, 0.7426], ["Ti", "1a", 0.9812, 0.4954, 0.7452], ["Ti", "1a", 0.9892, 0.4964, 0.2441], ["O", "1a", 0.2049, 0.7661, 0.2789], ["O", "1a", 0.217, 0.7706, 0.7076], ["O", "1a", 0.2588, 0.2819, 0.2138], ["O", "1a", 0.2625, 0.2714, 0.7755], ["O", "1a", 0.4832, 0.9278, 0.9831], ["O", "1a", 0.5094, 0.0486, 0.5049], ["O", "1a", 0.7313, 0.7333, 0.7146], ["O", "1a", 0.7273, 0.7217, 0.2697], ["O", "1a", 0.7557, 0.2409, 0.7787], ["O", "1a", 0.7638, 0.2391, 0.2147], ["O", "1a", 0.9906, 0.5508, 0.9903], ["O", "1a", 0.9925, 0.4306, 0.4983]], "relaxed_in": "r²SCAN", "starting_structure": "a calculated one from the Materials Project"}, "ground_state": {"method": "r²SCAN", "program": "dft", "energy_above_hull_meV_per_atom": 16, "magnetic_order": "none"}, "notes_on_the_results": {"notes": ["Where the asymmetry is near 1, Vzz's sign and axis say little."]}, "run_times": {"this_property": ["r²SCAN single point with electric field gradients (20 atoms, 150 k-points): 22 s on 16 vCPUs (AMD EPYC)."]}}